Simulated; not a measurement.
{"formula": "Ca2Ag3Sn5", "space_group": "Cmc2_1", "property": "Bader charges", "method": {"name": "r²SCAN, with Bader's analysis of the density", "program": "our DFT code", "known_error": "In our tests on over 100 crystals, our DFT code's and VASP's mean charges of an element differed by 0.01 e in the median, and by about 0.3 e at most, in perchlorates, where our DFT code's match a calculation with all the electrons."}, "notes": ["Sites are numbered by element in the order of the structure's list, and are given only where an element's atoms differ by 0.05 e or more.", "A Bader charge is not an oxidation state: in a salt it's usually smaller, and in an alloy it also counts how the atoms share the space.", "Our own script averages the atoms' charges, and gives any maximum of the density on a bond between two like atoms of a non-metal or metalloid to those atoms.", "Electrons between the atoms, as in an electride, count as an atom's unless the density has a maximum there.", "The values leave out spin–orbit coupling.", "The remaining notes are on the crystal's structure and ground state.", "r²SCAN puts grey tin, the reference for Sn, about 0.1 eV per atom too far below white tin, the metal (against the real difference in Mehl et al., arXiv:2010.07168). So a metal's formation energy can be about 0.1 eV too high for each Sn atom, as our fit to measured intermetallics also finds, with a wide scatter. That changes its energy above the hull only where elemental Sn is a competing phase."], "values": {"mean_charges_e": {"Ca": 1.39, "Ag": -0.58, "Sn": -0.21}, "charges_of_unlike_sites_e": {"Ag1": -0.61, "Ag2": -0.46, "Ag3": -0.67, "Sn1": -0.32, "Sn2": -0.09, "Sn3": -0.19, "Sn4": -0.03, "Sn5": -0.42}, "mean_basin_volumes_Å3": {"Ca": 15.2, "Ag": 23.7, "Sn": 28.9}}, "structure": {"cell": {"a": 4.722, "b": 27.275, "c": 7.651}, "sites": [["Ca", "4a", 0, 0.0196, 0], ["Ca", "4a", 0, 0.3282, 0.0203], ["Ag", "4a", 0, 0.1046, 0.7216], ["Ag", "4a", 0, 0.2749, 0.5269], ["Ag", "4a", 0, 0.4502, 0.7903], ["Sn", "4a", 0, 0.1008, 0.3447], ["Sn", "4a", 0, 0.2046, 0.817], ["Sn", "4a", 0, 0.2088, 0.2327], ["Sn", "4a", 0, 0.3821, 0.4898], ["Sn", "4a", 0, 0.4523, 0.1778]], "relaxed_in": "r²SCAN", "starting_structure": "a calculated one from the Alexandria database"}, "ground_state": {"method": "r²SCAN", "program": "our DFT code", "energy_above_hull_meV_per_atom": 79, "magnetic_order": "none"}, "run_times": {"this_property": ["Our DFT code, r²SCAN single point with Bader charges (20 atoms, 288 k-points): 38 s on 16 vCPUs (AMD EPYC)."]}}